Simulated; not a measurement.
{"formula": "SrYGa3O7", "space_group": "Cmm2", "property": "elastic stiffness", "method": {"name": "r²SCAN, from the stresses under small strains with the atoms relaxed, at 0 K", "program": "dft", "known_error": "In our tests of r²SCAN on semiconductors and insulators without moments, the bulk modulus was typically 6% from the measured one (167 crystals), and the shear modulus 4%, mostly too high (57)."}, "notes": ["The remaining notes are on the crystal's structure and ground state.", "The gap in r²SCAN is typically 20 to 30% too narrow, by our tests."], "caution": "Some of these results are doubtful; see the notes after them.", "values": {"bulk_modulus_GPa": null, "shear_modulus_GPa": null, "young_modulus_GPa": null, "poisson_ratio": null, "elastically_stable": null, "elastic_constants_GPa": null, "density_g_per_cm3": 5.01}, "structure": {"cell": {"a": 11.073, "b": 11.364, "c": 5.239}, "sites": [["Sr", "4e", 0, 0.1617, 0], ["Y", "4d", 0.341, 0, 0.0263], ["Ga", "4c", 0.25, 0.25, 0.4991], ["Ga", "4d", 0.1512, 0, 0.4743], ["Ga", "4e", 0, 0.3602, 0.5438], ["O", "2a", 0, 0, 0.3374], ["O", "2b", 0, 0.5, 0.7273], ["O", "4d", 0.1614, 0, 0.8153], ["O", "4e", 0, 0.3762, 0.2001], ["O", "8f", 0.1265, 0.2899, 0.7108], ["O", "8f", 0.2239, 0.1216, 0.2901]], "relaxed_in": "r²SCAN", "starting_structure": "a calculated one from the Materials Project"}, "ground_state": {"method": "r²SCAN", "program": "dft", "energy_above_hull_meV_per_atom": 30, "magnetic_order": "none"}, "notes_on_the_results": {"notes": ["A strain of about 1% moves atoms by up to 0.28 Å, too far for the stresses to be taken as linear in it, so there are no reliable elastic constants. The crystal is very soft along that motion, or unstable. Atoms of the site O5, counting that element's sites in the structure's order, move furthest, one of them roughly along [012], under the strain ε₃ = +1%, ε₆ = −1.5% (x along a and y in the plane of a and b).", "A linear fit to the stresses all the same gives, in GPa, C₁₁ = 216, C₁₂ = 66.1, C₁₃ = 68.8, C₂₂ = 176, C₂₃ = 58.3, C₃₃ = 186, C₄₄ = 23.9, C₅₅ = 32.2, C₆₆ = 42.6 (atoms relaxed under strains of about 1%, x along a and y in the plane of a and b). Hill's mean of those gives a bulk modulus of 107 GPa and a shear modulus of 42.3 GPa. These numbers may be far off, and don't count as results."]}, "run_times": {"this_property": ["r²SCAN relaxation in a fixed cell for the elastic constants, 5 runs (24 atoms, 54 k-points): from 96 s (7 steps) to 2.9 min (8 steps) on 4 vCPUs (Intel Xeon 6975P-C), summing to 9.9 min.", "r²SCAN relaxation in a fixed cell for the elastic constants (24 atoms, 54 k-points, 7 steps): 48 s on 16 vCPUs (Intel Xeon).", "Together these used 52 vCPU-minutes."]}}